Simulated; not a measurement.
{"material": "amorphous Ho₀.₇Ta₀.₃O₁.₈ on 4H-SiC", "family": "amorphous insulators on GaN and silicon carbide", "design": {"channel": "4H-SiC", "host": "Ho", "guest": "Ta", "share": 0.3, "nitrogen": 0}, "what": "band alignment of amorphous Ho₀.₇Ta₀.₃O₁.₈ on 4H-SiC(0001)", "method": "The line-up is the mean of 10 stacks in r²SCAN, and the insulator's edges are the median of 6 vibrating cells in dielectric-dependent PBE0. All were quenched with the learned potential PET-MAD. The channel's edges are HSE06's, with spin–orbit coupling. The code is our DFT code, but for the channel's lattice and spin–orbit shift and the permittivity, which are VASP's. The interfaces are abrupt, with no interlayer. A stack has a gap if r²SCAN gives it over 0.3 eV at its one k-point. The others are averaged in, and the barriers are unsound if they are the majority. The optical permittivity is from r²SCAN in VASP.", "check_against_measurements": {"summary": "Barriers for holes were compared with 18 photoemission values from three groups, mostly of simple oxides on GaN. A change of insulator within one group's values was 0.63 eV off, against 1.03 eV for predicting no change, but among the metal oxides alone it was hardly better than predicting no change. Barriers for electrons failed the same check (1.6 eV off, no better than no change), and oxynitrides, the interface's own dipole and the other properties are unchecked.", "properties": {"barrier for holes": {"bar": "missed, with an error in a change of 0.63 eV, where 0.5 was allowed and predicting no change gives 1.03", "least_change_taken_as_resolved": "0.65 eV"}}, "failed": {"barrier for electrons": "an error in a change of 1.63 eV, against a bar of 0.50 and 1.60 for predicting no change"}}, "known_limit": "Against 12 measured cases on GaN and SiC, ten of this method's conduction edges were within about 0.8 eV, as often high as low. MgO's was about 3 eV too low, and that of an oxide of Al and Ti 1.5 eV too high. So a change in the barrier for electrons between insulators was no better than predicting none. Where our DFT code holds a lanthanide's 4f shell in the core, it uses pslibrary's PAW files with an added f projector. That projector was set by agreement with VASP, so a repeat in VASP isn't wholly independent.", "caveats": ["The learned potential treated Ho as Y. DFT has Ho with its 4f shell in the core, so the edges leave out any 4f levels.", "By our own rule, a cell is partly crystallised if its cations' strongest Bragg peak is over half a perfect crystal's. Glassy ones have 0.15 to 0.4 of it, and some lie between.", "The hybrid's gaps of these glasses can miss those of real films by about 2 eV either way. Silica's is 9.9 eV against a measured 8.9 (Afanas'ev and Stesmans, 2000), and MgO's barriers on GaN are 2.3 eV for holes and 0.1 for electrons, against a measured 1.2 and 2.8 (Supardan and colleagues, 2019)."], "percent_of_stacks_with_a_gap": 100.0, "channel_gap_ev": 3.137, "values": {"electron_barrier_ev": 0.417, "hole_barrier_ev": 2.492, "insulator_gap_ev": 6.046, "density_g_cm3": 8.44, "optical_permittivity": 3.94}, "standard_errors_of_sampling": {"electron_barrier_ev": 0.121, "hole_barrier_ev": 0.097, "insulator_gap_ev": 0.09, "density_g_cm3": 0.113, "optical_permittivity": 0.048}, "partly_crystallised_but_counted_with_the_rest": {"stacks": "1 of 10", "cells_of_the_glass": "0 of 6"}, "definitions": "The barrier for holes is the channel's valence edge less the insulator's, and that for electrons is the insulator's conduction edge less the channel's. By our own rule, the glass's valence edge passes over one filled level for every 20 anions, which in oxides usually puts it 0.2 to 0.7 eV under the highest, and with nitrogen can put it further. Its conduction edge passes over up to as many empty levels that are spread over fewer than ten atoms.", "run_times": ["r²SCAN and HSE06 on the channel's crystal in our DFT code (8 atoms): 8 s on 16 vCPUs (Intel Xeon).", "melt, quench and vibrations of the glass with PET-MAD, 6 runs (95 atoms): 1,827 to 1,907 s each on 4 vCPUs (AMD EPYC).", "r²SCAN relaxation of the glass in our DFT code, 6 runs (95 atoms): 103 to 598 s each on 16 vCPUs (AMD EPYC).", "levels of the glass in our DFT code, once with HSE06 and twice with dielectric-dependent PBE0, 6 runs (95 atoms): 207 to 459 s each on 16 vCPUs (AMD EPYC, Intel Xeon).", "melt and quench of the insulator on the channel with PET-MAD, 10 runs (264 atoms): 748 to 2,140 s each on 16 vCPUs (AMD EPYC, Intel Xeon).", "r²SCAN relaxation of the stack in our DFT code, 10 runs (360 atoms): 237 to 390 s each on 16 vCPUs (AMD EPYC, Intel Xeon)."]}